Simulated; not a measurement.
{"formula": "CsMnPaSe4", "space_group": "P2_1/m", "property": "altermagnetism and spin splitting", "method": {"name": "r²SCAN+rVV10", "program": "dft", "known_error": "Its classing of a given order agreed with a second analysis for all 137 antiferromagnets in our tests, so it is as sure as the calculated order and structure."}, "notes": ["These values belong to the calculated collinear order, which may well not be the real one, and another order would have others.", "The values leave out spin–orbit coupling.", "The remaining notes are on the crystal's structure and ground state.", "Few compounds of Pa have been made, so a missing competing phase is likelier than usual.", "Without a U, the gap in r²SCAN+rVV10 of a compound with moments on an open d shell can be several times too narrow.", "With spin–orbit coupling a gap in r²SCAN+rVV10 is usually too narrow, so it needn't be nearer the real one than the gap without.", "r²SCAN+rVV10 can choose the wrong magnetic order, or give one to a crystal that really has none."], "structure": {"cell": {"a": 6.702, "b": 6.864, "c": 9.693, "beta": 109.47}, "sites": [["Cs", "2e", 0.1877, 0.25, 0.4513], ["Mn", "2e", 0.1122, 0.25, 0.8358], ["Pa", "2e", 0.6775, 0.25, 0.9484], ["Se", "2e", 0.1117, 0.25, 0.0858], ["Se", "2e", 0.744, 0.25, 0.6796], ["Se", "4f", 0.3455, 0.5148, 0.8082]], "relaxed_in": "r²SCAN+rVV10", "starting_structure": "a calculated one from the Alexandria database"}, "values": {"is_altermagnet": false, "largest_spin_moment_within_a_sphere_μB": 3.98}, "ground_state": {"method": "r²SCAN+rVV10", "program": "dft", "energy_above_hull_meV_per_atom": 67, "magnetic_order": "antiferromagnetic"}, "notes_on_the_results": {"notes": ["In the calculated order, spins are parallel out to 3.58 Å, and opposed in all of the Mn–Pa pairs at 4.02 Å and in all of the Pa–Pa pairs at 4.48 Å. The real crystal's pattern can be another.", "It isn't an altermagnet, since an inversion takes one spin's atoms to the other's, which makes the two spins' bands the same at every k-point. None of the orders that were searched is one."]}}